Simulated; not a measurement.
{"material": "LuIrSi", "space_group": "Pnma (62)", "method": "Plane-wave PAW DFT in our DFT code, on a perfect, fully ordered crystal, which may really be disordered, or stable only at another pressure or temperature. The main method, r²SCAN, relaxed it at 0 K within its space group, and searched its primitive cell for a lower electronic or magnetic state. Its Fermi surface is in r²SCAN, PBEsol, LAK (the meta-GGA of Lebeda, Aschebrock and Kümmel), HSE06 and r²SCAN with spin–orbit coupling, all from that structure and any moments, with no further search. Spin–orbit coupling is left out unless it's named. The interpolated bands were cut into sheets at a row of energies, for a thermal mean at 295 K, and Chambers's formula was summed over the electrons' semiclassical orbits on them, without magnetic breakdown. Except in any section on phonons, the scattering isn't calculated. Every state is assumed to have either the same mean free path λ or the same relaxation time, whose size then cancels from the weak-field Hall coefficient.", "definitions": "The Hall tensor R is that of E = (R B) × J, and is negative for electrons. Its mean is a third of its trace. The Hall density is 1/|eR|, from that mean, and counts the carriers only for a single round pocket. ρλ is the resistivity times an equal path, and its mean is that of the mean conductivity. The Hall mobility is the size of the mean R over the mean resistivity, so in an anisotropic metal it mixes directions. It's left out where the anisotropy is extreme, or puts it above the mobility for every choice of axes. The ballistic conductance is per area of the named plane. x lies along a, y in the plane of a and b, and z at right angles to both.", "tests": "Our tests, as shares of a Hall tensor's largest component (or of 0.5e-10 m³/C, if that is more), for assumed scattering: in the main method, finer meshes and sheets moved about 4,000 metals' tensors at 0 K by a median 0.3%, about one in 100 by over 10%, and the worst by 56%. Our own sum over the triangles stands in for the orbits where the usual sheets failed, where ρλ differs over tenfold between directions, or where the tensors at 0 and 295 K lie very far apart. In PBEsol, VASP with BoltzTraP2 repeated 131 cells of up to 8 atoms within a median 2.5% for equal paths and 5% for equal times, though a tenth were over about 20% off, and the worst 73%. The finer settings moved the mean transverse magnetoresistance at 100 T nm by a median 0.3% of itself and up to 20%, where it's over 0.001%. HSE06's k-mesh is twice as coarse as the others', and neither it nor the phonons' meshes were tested.", "lab_check": "Our Hall coefficients missed their lab check, which was fixed beforehand for equal paths. In 15 nonmagnetic compounds at room temperature, two of them silicides and none an aluminide, the main method's differed from the measured ones by a median 59%, with one sign wrong, and 5 of 14 elements' signs were wrong too. For equal times the compounds' differed by 57%, with no sign wrong. With the phonons' own scattering they differed by 39%, with no sign wrong, in the 14 that gave a value. Most of the measurements are of films or were read off figures, and three doubtful ones were left out. Other studies of three of our worst misses, which we looked for only afterwards, differ from those used by up to tenfold and lie nearer to ours, so these figures may overstate our errors up to twofold.", "series": ["Crystals in Pnma with 4 Ir, 4 Si and 4 X in the primitive cell: Hall coefficients"], "doubts": ["Some of these results are doubtful; see the notes after them."], "with_the_phonons'_scattering": "Its phonons weren't calculated, so its stability is unchecked too.", "Hall_coefficient_at_295_K_for_assumed_scattering_1e-10_m3_C": {"r²SCAN": {"equal_mean_free_paths": {"field along a": 4.11, "field along b": 1.23, "field along c": -10.8, "mean": -1.81}, "equal_relaxation_times": {"field along a": 5.2, "field along b": 2.42, "field along c": -4.01, "mean": 1.21}}, "PBEsol": {"equal_mean_free_paths": {"field along a": 3.49, "field along b": 1.41, "field along c": -8.51, "mean": -1.21}, "equal_relaxation_times": {"field along a": 3.59, "field along b": 1.03, "field along c": -3.31, "mean": 0.437}}, "LAK": {"equal_mean_free_paths": {"field along a": 3.97, "field along b": 0.508, "field along c": -12.0, "mean": -2.5}, "equal_relaxation_times": {"field along a": 5.84, "field along b": 3.02, "field along c": -4.24, "mean": 1.54}}, "HSE06": {"equal_mean_free_paths": {"field along a": 5.55, "field along b": -2.25, "field along c": -18.0, "mean": -4.91}, "equal_relaxation_times": {"field along a": 10.3, "field along b": 8.8, "field along c": -5.0, "mean": 4.71}}, "r²SCAN with spin–orbit coupling": {"equal_mean_free_paths": {"field along a": 4.47, "field along b": 1.35, "field along c": -12.8, "mean": -2.34}, "equal_relaxation_times": {"field along a": 6.11, "field along b": 2.26, "field along c": -3.94, "mean": 1.48}}}, "its_mean_for_equal_paths": {"sign": "All 5 methods with a value have it negative, though they share that assumption.", "range_across_methods_1e-10_m3_C": 3.7, "as_percent_of_their_mean_size": 140.0, "equal_times_give_the_opposite_sign_in": ["r²SCAN", "PBEsol", "LAK", "HSE06", "r²SCAN with spin–orbit coupling"]}, "by_band_in_r²SCAN_for_equal_paths": {"about": "The bands near the Fermi level, upwards in energy, but for those with next to no part. Two that a screw axis sticks together on a face of the zone count as one.", "bands": [{"percent_of_the_conductivity": 45.8, "part_of_the_mean_Hall_coefficient_1e-10_m3_C": 5.76}, {"percent_of_the_conductivity": 54.2, "part_of_the_mean_Hall_coefficient_1e-10_m3_C": -7.57}]}, "magnetoresistance": {"about": "The rise of the resistivity in a field, in % and to no finer than 0.001, for equal paths. It depends only on the field times the path. A mean is over fields and currents along x, y and z. These values have no lab check.", "transverse_mean": {"r²SCAN": {"100 T nm": 0.54, "1000 T nm": 27.0}, "PBEsol": {"100 T nm": 0.5, "1000 T nm": 25.0}, "LAK": {"100 T nm": 0.62, "1000 T nm": 29.0}, "HSE06": {"100 T nm": 0.98, "1000 T nm": 45.0}, "r²SCAN with spin–orbit coupling": {"100 T nm": 0.9, "1000 T nm": 34.0}}, "longitudinal_mean": {"r²SCAN": {"100 T nm": 0.27, "1000 T nm": 9.6}, "PBEsol": {"100 T nm": 0.26, "1000 T nm": 10.0}, "LAK": {"100 T nm": 0.32, "1000 T nm": 9.7}, "HSE06": {"100 T nm": 0.39, "1000 T nm": 9.2}, "r²SCAN with spin–orbit coupling": {"100 T nm": 0.24, "1000 T nm": 8.1}}, "in_r²SCAN_at_100_T_nm": {"field along x": {"current along x": 0.42, "current along y": 0.51, "current along z": 0.75}, "field along y": {"current along x": 0.47, "current along y": 0.18, "current along z": 0.35}, "field along z": {"current along x": 0.84, "current along y": 0.34, "current along z": 0.22}}}, "Fermi_surface": {"r²SCAN": {"rho_lambda_1e-16_ohm_m2": {"along a": 45.0, "along b": 24.7, "along c": 31.2, "mean": 31.6}, "mean_speed_1e5_m_s": 3.92, "ballistic_conductance_1e15_S_m2": {"(001)": 0.221, "(100)": 0.184, "(010)": 0.268, "(110)": 0.249, "(101)": 0.215, "(011)": 0.273, "(111)": 0.254}}, "PBEsol": {"rho_lambda_1e-16_ohm_m2": {"along a": 39.3, "along b": 22.9, "along c": 30.0, "mean": 29.3}, "mean_speed_1e5_m_s": 3.83, "ballistic_conductance_1e15_S_m2": {"(001)": 0.234, "(100)": 0.21, "(010)": 0.288, "(110)": 0.27, "(101)": 0.231, "(011)": 0.295, "(111)": 0.275}}, "LAK": {"rho_lambda_1e-16_ohm_m2": {"along a": 49.3, "along b": 26.4, "along c": 31.4, "mean": 33.3}, "mean_speed_1e5_m_s": 3.87, "ballistic_conductance_1e15_S_m2": {"(001)": 0.216, "(100)": 0.17, "(010)": 0.252, "(110)": 0.233, "(101)": 0.205, "(011)": 0.259, "(111)": 0.24}}, "HSE06": {"rho_lambda_1e-16_ohm_m2": {"along a": 79.3, "along b": 37.9, "along c": 40.1, "mean": 46.9}, "mean_speed_1e5_m_s": 3.84, "ballistic_conductance_1e15_S_m2": {"(001)": 0.165, "(100)": 0.111, "(010)": 0.177, "(110)": 0.162, "(101)": 0.146, "(011)": 0.184, "(111)": 0.17}}, "r²SCAN with spin–orbit coupling": {"rho_lambda_1e-16_ohm_m2": {"along a": 49.9, "along b": 27.3, "along c": 32.9, "mean": 34.4}, "mean_speed_1e5_m_s": 3.62, "ballistic_conductance_1e15_S_m2": {"(001)": 0.21, "(100)": 0.166, "(010)": 0.245, "(110)": 0.228, "(101)": 0.199, "(011)": 0.248, "(111)": 0.231}}}, "at_0_K": {"Hall_coefficient_1e-10_m3_C": {"r²SCAN": {"equal_mean_free_paths": {"field along a": 4.25, "field along b": 1.44, "field along c": -11.0, "mean": -1.76}, "equal_relaxation_times": {"field along a": 5.31, "field along b": 2.45, "field along c": -4.1, "mean": 1.22}}, "HSE06": {"equal_mean_free_paths": {"field along a": 5.29, "field along b": -2.55, "field along c": -17.8, "mean": -5.02}, "equal_relaxation_times": {"field along a": 10.4, "field along b": 9.26, "field along c": -4.88, "mean": 4.93}}}, "largest_change_of_a_component_with_finer_meshes_and_sheets_in_r²SCAN": {"equal_mean_free_paths": {"1e-10_m3_C": 0.007, "percent_of_the_largest_component": 0.1}, "equal_relaxation_times": {"1e-10_m3_C": 0.024, "percent_of_the_largest_component": 0.4}}}, "copper_calculated_likewise": {"Hall_coefficient_at_295_K_1e-10_m3_C": {"with_the_phonons'_scattering": {"r²SCAN": -0.399, "PBEsol": -0.389, "RPBE": -0.477}, "equal_mean_free_paths": {"r²SCAN": -0.357, "PBEsol": -0.358, "LAK": -0.35, "HSE06": -0.375}, "equal_relaxation_times": {"r²SCAN": -0.452, "PBEsol": -0.453, "LAK": -0.444, "HSE06": -0.472}}, "transverse_magnetoresistance_at_100_T_nm_percent": {"r²SCAN": 0.027, "PBEsol": 0.027, "LAK": 0.027, "HSE06": 0.028}}, "structure_in_r²SCAN": {"conventional_cell": {"lengths_A": [6.6676, 4.1424, 7.3862], "angles_deg": [90.0, 90.0, 90.0]}, "primitive_vectors_A": [[6.6676, 0.0, 0.0], [0.0, 4.1424, 0.0], [0.0, 0.0, 7.3862]], "fractional_sites": [["Lu", 0.0065, 0.25, 0.1871], ["Lu", 0.4935, 0.75, 0.6871], ["Lu", 0.9935, 0.75, 0.8129], ["Lu", 0.5065, 0.25, 0.3129], ["Ir", 0.1584, 0.25, 0.564], ["Ir", 0.3416, 0.75, 0.064], ["Ir", 0.8416, 0.75, 0.436], ["Ir", 0.6584, 0.25, 0.936], ["Si", 0.2948, 0.25, 0.8856], ["Si", 0.2052, 0.75, 0.3856], ["Si", 0.7052, 0.75, 0.1144], ["Si", 0.7948, 0.25, 0.6144]]}, "notes_on_the_results": {"doubts": ["The mean Hall coefficient's sign depends on the scattering: r²SCAN's for equal paths is the opposite of that for equal times, and so may be wrong.", "In r²SCAN its bands' parts of the mean Hall coefficient for equal paths nearly cancel, so unequal scattering could change even its sign."]}, "run_times": ["r²SCAN relaxation of the crystal, with a search for lower electronic states, in our DFT code (12 atoms): 309 s on 32 vCPUs (AMD EPYC).", "r²SCAN Fermi sheets at 295 K, with their orbits in a magnetic field, in our DFT code (12 atoms): 149 s on 16 vCPUs (Intel Xeon).", "r²SCAN Fermi sheets at 0 K, with their orbits in a magnetic field, in our DFT code, 2 runs (12 atoms): 41 to 119 s each on 16 vCPUs (AMD EPYC).", "PBEsol Fermi sheets at 295 K, with their orbits in a magnetic field, in our DFT code (12 atoms): 46 s on 16 vCPUs (AMD EPYC).", "LAK Fermi sheets at 295 K, with their orbits in a magnetic field, in our DFT code (12 atoms): 107 s on 16 vCPUs (Intel Xeon).", "HSE06 Fermi sheets at 295 K, with their orbits in a magnetic field, in our DFT code (12 atoms): 118 s on 16 vCPUs (AMD EPYC).", "HSE06 Fermi sheets at 0 K, with their orbits in a magnetic field, in our DFT code (12 atoms): 96 s on 16 vCPUs (AMD EPYC).", "r²SCAN with spin–orbit coupling Fermi sheets at 295 K, with their orbits in a magnetic field, in our DFT code (12 atoms): 243 s on 16 vCPUs (Intel Xeon)."]}